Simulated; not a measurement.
{"step": "O–H → H on another O, sought towards the channel's middle, in a cell of charge +1", "site": "one of the stack's own O atoms", "place": "3.2 Å into the amorphous InGaZnO₄ from interface 1, amorphous InGaZnO₄ under amorphous SiO₂", "stack": "amorphous SiO₂ on amorphous InGaZnO₄ (model 2)", "series": ["a proton's hop in amorphous InGaZnO₄, towards the channel's middle, in a stack of amorphous SiO₂ on amorphous InGaZnO₄ (model 2), by its depth at interface 1, amorphous InGaZnO₄ under amorphous SiO₂"], "model": "The clean cell has 245 atoms and is 11.0 × 11.0 Å in the plane. It repeats 14 Å of amorphous InGaZnO₄ and 13 Å of amorphous SiO₂, with no vacuum. The periodic stack has 14 Å of amorphous InGaZnO₄ and 13 Å of amorphous SiO₂, with two abrupt interfaces and no hydrogen. Both glasses were melted and quenched together, with walls to keep their cations from mixing, on the learned potential NEP89, and then annealed on the learned potential PET-MAD, while a restraint kept the layers from polarising along the normal. This one was chosen from 8 that r²SCAN relaxed, by their energies, gaps, built-in fields and odd coordinations. r²SCAN aged it by keeping whichever of 280 local disturbances lowered it, and relaxed its atoms and its period at a fixed area. It is one model of many possible local structures.", "method": "Plane-wave PAW DFT in our DFT code, with waves that fade out about a cutoff of 510 eV and end at 561, the one k-point (¼, ¼, ¼) and 0.01 eV of Gaussian smearing. A model of springs sketched routes for this step, with its possible partners and the sides from which they meet. A learned potential followed those, and proposed 3 routes. The meta-GGA r²SCAN took a single point at each one's top, and relaxed the ends of each, with all atoms free in a fixed lattice. It ran a climbing-image nudged elastic band of five inner images on 1 of them. The screened hybrid HSE06 then relaxed that route's ends and band again. The values in the double range-separated hybrid HISS are single points on HSE06's structures. A charge's periodic images are removed by this study's own solution of Komsa and Pasquarello's model for layered dielectrics. A band edge is the bulk's in the same functional, lined up by the potential in its layer. Every functional's start, top and end were solved with a search for lower electronic states. This is one step at one site of one model, and another mechanism can be lower. The energies have no vibrations, tunnelling or temperature.", "known_errors": "Against 10 measured activation energies of H₂'s reaction with dangling bonds and of the H's loss, with zero-point terms, HSE06 was 0.35 eV off on average (16% of their size). That missed our marks, but beat predicting no change between like cases. The others' mean misses were: HISS 0.36 eV (17%), r²SCAN 0.39 eV (18%). At the Si and Ge of a channel, its barriers counted from H₂ in the gas were on average 0.33 eV too low (21%), and its energies to free an H atom 0.48 eV too high (18%). Some of the measured barriers count from H₂ dissolved in the oxide, which could move that first error by 0.1 eV (6%) either way. Those are all in Si, SiGe, SiC or SiO₂, and no other material's, passivant's or step's energy was checked. In 162 cases drawn at random, a wider search from another seed found a top over 0.1 eV lower in r²SCAN for 11, by up to 1.05 eV (65% of its barrier). In 124 cases, VASP's r²SCAN barrier on the same structures differed by 0.01 eV on average (0.9%).", "conventions": "The reaction energy is the end's less the start's. Each is this route's own local minimum, with the reactants or the products side by side, and their lowest form can lie well under it. Atoms keep their numbers in the clean stack, but for added ones and the site's own H, which follow those, and z runs across the layers. Each near atom is given in one periodic image, so a bond may cross the cell's edge. An IAO charge is an atom's charge in our DFT code's intrinsic atomic orbitals. This thin cell's gap is wider than the bulk's, so it can hold a carrier on atoms that it would leave in a thick layer.", "bonds_in_HSE06": {"broken": ["O131–H246"], "formed": ["O89–H246"]}, "barrier_eV": {"HSE06": 0.39, "HISS": 0.46, "r²SCAN": 0.35}, "reverse_barrier_eV": {"HSE06": 1.08, "HISS": 1.18, "r²SCAN": 1.05}, "reaction_energy_eV": {"HSE06": -0.69, "HISS": -0.71, "r²SCAN": -0.7}, "agreement_of_the_functionals": {"spread_of_the_barrier": "0.11 eV, or 28% of HSE06's barrier", "all_give_the_reaction_energy_one_sign": true}, "paths": {"HSE06": {"distance_along_it_angstrom": [0.0, 0.73, 1.46, 2.21, 2.95, 3.77, 4.42], "uncorrected_energy_eV": [0.0, 0.07, 0.12, 0.4, -0.12, -0.59, -0.69], "lengths_angstrom": {"O89–H246": [2.9, 2.33, 1.9, 1.25, 0.97, 0.96, 0.97], "O131–H246": [0.96, 0.97, 0.99, 1.23, 2.07, 2.76, 3.05]}}, "r²SCAN": {"distance_along_it_angstrom": [0.0, 0.65, 1.43, 2.08, 2.76, 3.44, 4.1], "uncorrected_energy_eV": [0.0, 0.07, 0.14, 0.37, -0.14, -0.57, -0.68], "lengths_angstrom": {"O89–H246": [2.82, 2.3, 1.84, 1.27, 0.98, 0.97, 0.97], "O131–H246": [0.97, 0.98, 1.0, 1.23, 2.01, 2.62, 3.01]}}}, "hydrogen's_vibrations_in_r²SCAN": {"moving_atoms_with_all_others_held": ["H246"], "harmonic_modes_per_cm": {"start": [592, 889, 3550], "top": ["1008i", 1389, 1440], "end": [821, 927, 3491]}, "zero_point_energy_to_add_eV": {"barrier": {"H": -0.136, "D": -0.097}, "reverse_barrier": {"H": -0.149, "D": -0.106}, "reaction_energy": {"H": 0.013, "D": 0.009}}}, "rates": {"about": "Estimates as (kT/h) exp(−barrier/kT), with any zero-point term above, and with no entropy or tunnelling. They are for atoms that already lie as at that end, so the supply of a reactant isn't in them. A barrier under 0.15 eV has none, nor has a path with no top between its ends, or an end that is held or that lies over a dip. The isotope ratio is from the harmonic partition functions of the modes above. An error of 0.1 eV is a factor of 18 at 125 °C, and of 6 at 400 °C.", "forward at 125 °C": {"log10_per_second": {"HSE06": 9.7, "HISS": 8.8, "r²SCAN": 10.2}, "spread_in_decades": 1.4, "rate_over_that_with_D_for_every_moving_H": 3.7}, "forward at 400 °C": {"log10_per_second": {"HSE06": 11.2, "HISS": 10.7, "r²SCAN": 11.5}, "spread_in_decades": 0.8, "rate_over_that_with_D_for_every_moving_H": 2.4}, "reverse at 125 °C": {"log10_per_second": {"HSE06": 1.1, "HISS": -0.1, "r²SCAN": 1.5}, "spread_in_decades": 1.6, "rate_over_that_with_D_for_every_moving_H": 3.9}, "reverse at 400 °C": {"log10_per_second": {"HSE06": 6.2, "HISS": 5.4, "r²SCAN": 6.4}, "spread_in_decades": 1.0, "rate_over_that_with_D_for_every_moving_H": 2.4}}, "electrons_in_HSE06": {"gap of amorphous InGaZnO₄, eV": 2.62, "start": {"iao_charges": {"H246": 0.37, "O89": -0.94, "O131": -0.76}}, "top": {"iao_charges": {"H246": 0.34, "O89": -0.85, "O131": -0.82}}, "end": {"iao_charges": {"H246": 0.36, "O89": -0.78, "O131": -0.95}}}, "ends_in_HSE06": {"start": [{"atom": "H246", "bonds_angstrom": {"O131": 0.964}}, {"atom": "O89", "bonds_angstrom": {"Ga13": 1.836, "Ga15": 1.9, "Zn48": 1.962}, "bond_angles_degrees": [103.9, 119.0, 132.7]}, {"atom": "O131", "bonds_angstrom": {"H246": 0.964, "Ga20": 1.98, "Ga6": 2.011, "Zn56": 2.249}, "bond_angles_degrees": [97.9, 104.8, 107.6, 109.3, 112.5, 124.2]}], "end": [{"atom": "H246", "bonds_angstrom": {"O89": 0.967}}, {"atom": "O89", "bonds_angstrom": {"H246": 0.967, "Ga13": 1.937, "Zn48": 2.091, "Ga15": 2.157}, "bond_angles_degrees": [95.2, 98.1, 99.1, 104.4, 121.0, 129.7]}, {"atom": "O131", "bonds_angstrom": {"Ga20": 1.863, "Ga6": 1.879, "Zn56": 1.997}, "bond_angles_degrees": [107.3, 112.4, 115.9]}]}, "near_atoms_in_HSE06_angstrom": {"start": {"H246": [-0.83, 0.44, 1.13], "O131": [-0.86, -0.15, 1.89], "O89": [0.82, 0.22, -1.24], "Zn48": [1.36, -1.42, -0.32], "Zn59": [-2.23, 0.66, -0.76], "Ga15": [0.96, 2.06, -0.79], "Ga6": [1.0, -0.09, 2.65], "Ga20": [-1.29, -2.01, 1.38], "O119": [-0.97, 2.16, -0.98], "O111": [-0.38, -2.36, -0.11], "O126": [1.71, -1.37, 1.69], "O71": [-2.18, -0.91, -1.86], "O202": [2.16, 1.83, 0.67], "Ga13": [0.78, -0.26, -3.01], "Ga7": [-1.12, -2.4, -1.8], "O63": [0.38, -2.07, -2.86], "O107": [3.41, -0.82, -0.15], "O113": [1.07, 1.7, 3.14], "O86": [-3.45, 0.45, 0.99], "O230": [1.94, 2.79, -2.12], "O221": [-1.02, -2.83, 2.96], "O120": [0.73, -0.56, 4.38], "O66": [2.57, -0.24, -3.56], "Zn56": [-2.67, 0.72, 2.9]}, "top, those over 0.1 Å from the start": {"H246": [0.0, 0.0, 0.0], "O131": [-0.6, -0.11, 1.07], "O89": [0.71, 0.18, -1.02], "Zn48": [1.44, -1.64, -0.34], "Zn59": [-2.13, 0.67, -0.51], "Ga15": [0.96, 2.15, -0.73], "Ga6": [0.85, 0.0, 2.38], "Ga20": [-1.22, -1.93, 1.23], "O111": [-0.27, -2.64, -0.14], "O71": [-2.11, -0.9, -1.71], "Ga13": [0.75, -0.24, -2.9], "O63": [0.43, -2.05, -2.77], "O113": [0.98, 1.74, 3.05], "O86": [-3.53, 0.47, 1.11], "O221": [-1.03, -2.75, 2.84], "O120": [0.59, -0.51, 4.14], "O66": [2.55, -0.21, -3.44], "Zn56": [-2.95, 0.79, 3.01]}, "end, those over 0.1 Å from the start": {"H246": [-0.17, 0.13, -1.19], "O131": [-0.96, -0.13, 1.75], "O89": [0.78, 0.19, -1.33], "Zn48": [1.38, -1.53, -0.3], "Zn59": [-2.28, 0.71, -0.52], "Ga15": [0.93, 2.26, -0.76], "Ga6": [0.74, -0.06, 2.55], "O126": [1.73, -1.27, 1.68], "O71": [-2.07, -0.83, -1.76], "Ga13": [0.82, -0.34, -3.19], "O86": [-3.59, 0.48, 1.01], "O120": [0.62, -0.55, 4.31], "Zn56": [-2.43, 0.75, 2.77]}}, "run_times": ["r²SCAN relaxation in our DFT code (245 atoms): 64 s on 16 vCPUs (AMD EPYC).", "r²SCAN single point with a search for lower states in our DFT code, 4 runs (245 to 246 atoms): 119 to 231 s each on 16 vCPUs (AMD EPYC, Intel Xeon).", "sketches of the reaction's routes from a model of springs: 4 s on 2 vCPUs (AMD EPYC).", "searches for saddles and their ends with a learned potential, and not DFT (246 atoms): 12 s on one shared H100.", "r²SCAN single point in our DFT code, 3 runs (246 atoms): 35 to 49 s each on 16 vCPUs (AMD EPYC).", "r²SCAN relaxation of a reaction's end in our DFT code, 6 runs (246 atoms): 66 to 98 s each on 16 vCPUs (AMD EPYC).", "r²SCAN elastic band in our DFT code (246 atoms): 856 s on 16 vCPUs (Intel Xeon).", "HSE06 relaxation in our DFT code (245 atoms): 499 s on 16 vCPUs (AMD EPYC).", "HSE06 single point with a search for lower states in our DFT code, 3 runs (245 to 246 atoms): 35 to 44 s each on one H200.", "HSE06 relaxation of a reaction's end in our DFT code, 2 runs (246 atoms): 17 to 18 s each on one H100.", "HSE06 elastic band in our DFT code (246 atoms): 77 s on one H200.", "HSE06 single point with a search for lower states in our DFT code (246 atoms): 40 s on one H100.", "HISS single point with a search for lower states in our DFT code, 3 runs (245 to 246 atoms): 51 to 61 s each on one H200.", "HISS single point with a search for lower states in our DFT code (246 atoms): 54 s on one H100.", "r²SCAN displacements of hydrogen in our DFT code, 3 runs (246 atoms): 148 to 197 s each on 16 vCPUs (AMD EPYC)."]}